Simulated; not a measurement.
{"guest": "N", "face": "Cu(111)", "about": "N in place of Cu, from the face inwards. That bears on whether it gathers at the face of a growing film of Cu, or is buried in it.", "method": "Plane-wave PAW DFT in VASP 6.6.1, with its usual datasets at 450 eV. rev-vdW-DF2 made the structures, from the proposals of the learned potential PET-MAD. RPBE, BEEF-vdW and r²SCAN+rVV10 are single points on those, with all lengths scaled to each one's own lattice. The face is an ideal one, in a small cell with no other defect, and energies are electronic unless they say otherwise. The slab is Cu54, 10.4 Å thick with its lowest 18 atoms held, in a cell of 0.51 nm² by 23.9 Å. Its k-mesh is 3×3 for structures and 7×7 for energies, which are extrapolated from a Gaussian smearing of 0.2 eV, and have a dipole correction. The slab's runs have no spin, and each state was tested for a magnet from one start in rev-vdW-DF2. Against rev-vdW-DF2's, lengths are +2.0% in RPBE, +1.6% in BEEF-vdW, -1.0% in r²SCAN+rVV10. The guest is counted from NH3 less 3/2 H2, in the gas, and the atom that it replaces from solid Cu.", "search": "One Cu atom was replaced in each of 3 of its planes. At each site, PET-MAD relaxed 32 starts up to 1.5 Å off the site, and DFT the lowest one or two that stayed within 2.4 Å of it and left the other atoms on theirs. Any structure in which whole planes of the film had slid was set aside, even if lower, since these values are for the unfaulted film. The guest may be lower between the atoms, on top of the face, or where a neighbour has filled the site, none of which is sought here, and nor is any barrier.", "known_errors": ["Our check against measurements, mostly quoted ones, had only lone atoms in pure metals, with no halogen and only two on a lattice site. It added the interstitials' zero-point energies. For the deepest H's energy against the enthalpy of solution in the bulk, in 14 cases (H), rev-vdW-DF2 was off by a mean 0.11 eV (24% of their mean size), and by 21% in the changes between them, which met our mark. The first figure is 42% in RPBE, 52% in BEEF-vdW and 23% in r²SCAN+rVV10. For the face's state against the deepest, beside the enthalpy of segregation, in 15 cases (C, S, Si and H), rev-vdW-DF2 was off by a mean 0.29 eV (23% of their mean size), and by 56% in the changes between them, which missed our mark. The first figure is 25% in RPBE, 25% in BEEF-vdW and 30% in r²SCAN+rVV10. Those on a lattice site were off by 0.70 eV (50%) and 0.75 eV (79%), against measurements that we had marked beforehand as weak.", "In random samples, the differences between a case's states and tops moved by a mean 0.01 eV (1% of their mean size) and at most 0.10 eV, in 174 cases, with two more k-points each way in rev-vdW-DF2. Lone atoms' formation energies then moved by a mean 0.01 eV (1% of their mean size) and at most 0.14 eV, in 171 cases. The Bader charges' grid wasn't tested.", "Our DFT code, a second code with its own datasets, differed on the energies between states and tops by a mean 0.02 eV (1% of their mean size) and at most 0.14 eV, in 122 cases, and in r²SCAN+rVV10 by a mean 0.02 eV (1% of their mean size) and at most 0.15 eV, in 122 cases. It didn't repeat the formation energies.", "On lattice sites, a larger slab moved those differences in rev-vdW-DF2 by a mean 0.11 eV (13% of their mean size) and at most 0.53 eV, in 18 cases, and the formation energies by a mean 0.09 eV (5% of their mean size) and at most 0.59 eV, in 20 cases.", "Between the atoms, a larger slab moved those differences in rev-vdW-DF2 by a mean 0.08 eV (4% of their mean size) and at most 0.37 eV, in 9 cases, and the formation energies by a mean 0.05 eV (4% of their mean size) and at most 0.20 eV, in 9 cases.", "With three times the starts, on the same potential, 1 of 119 states and 1 of 15 tops were new or over 0.05 eV lower."], "sites": [{"site_under_the_outermost_atoms_Å": 0.0, "the_guest_lies": "beside or over the vacancy, rather than in it", "formation_energy_eV": {"rev-vdW-DF2": 2.79, "RPBE": 3.19, "BEEF-vdW": 2.95, "r²SCAN+rVV10": 2.95, "range": "0.40 eV, 13% of their mean size", "signs": "agree"}, "energy_over_that_at_4.1_Å_eV": {"rev-vdW-DF2": -0.66, "RPBE": -0.57, "BEEF-vdW": -0.61, "r²SCAN+rVV10": -0.74, "range": "0.17 eV, 26% of their mean size", "signs": "agree"}, "in_rev-vdW-DF2": {"move_off_the_site_Å": 1.03, "height_over_the_clean_face's_outermost_atoms_Å": -0.11, "nearest_neighbours_Å": {"Cu": [1.87, 1.96, 1.97, 2.01]}, "bader_charge_e": -0.96, "largest_move_of_a_film_atom_Å": 0.34, "it_and_its_neighbours_Å": "N 0.00 0.00 -0.11; Cu 1.86 -0.04 0.08; Cu 0.15 -1.95 0.00; Cu 0.14 1.95 0.05; Cu 0.25 0.60 -2.02"}}, {"site_under_the_outermost_atoms_Å": 2.1, "the_guest_lies": "beside or over the vacancy, rather than in it", "formation_energy_eV": {"rev-vdW-DF2": 3.22, "RPBE": 3.51, "BEEF-vdW": 3.33, "r²SCAN+rVV10": 3.44, "range": "0.29 eV, 9% of their mean size", "signs": "agree"}, "energy_over_that_at_4.1_Å_eV": {"rev-vdW-DF2": -0.23, "RPBE": -0.25, "BEEF-vdW": -0.22, "r²SCAN+rVV10": -0.24, "range": "0.03 eV, 13% of their mean size", "signs": "agree"}, "in_rev-vdW-DF2": {"move_off_the_site_Å": 2.0, "height_over_the_clean_face's_outermost_atoms_Å": -0.76, "nearest_neighbours_Å": {"Cu": [1.85, 1.85, 1.86, 1.97, 1.97]}, "bader_charge_e": -1.03, "largest_move_of_a_film_atom_Å": 0.26, "it_and_its_neighbours_Å": "N 0.00 0.00 -0.76; Cu 0.08 -1.66 0.05; Cu 1.48 0.76 0.05; Cu -1.39 0.80 0.18; Cu -1.20 -0.79 -2.11; Cu 0.09 1.43 -2.11"}}, {"site_under_the_outermost_atoms_Å": 4.1, "the_guest_lies": "beside or over the vacancy, rather than in it", "formation_energy_eV": {"rev-vdW-DF2": 3.45, "RPBE": 3.76, "BEEF-vdW": 3.55, "r²SCAN+rVV10": 3.69, "range": "0.31 eV, 9% of their mean size", "signs": "agree"}, "in_rev-vdW-DF2": {"move_off_the_site_Å": 1.67, "height_over_the_clean_face's_outermost_atoms_Å": -5.09, "nearest_neighbours_Å": {"Cu": [1.9, 1.9, 1.91, 1.91, 1.98]}, "bader_charge_e": -1.03, "largest_move_of_a_film_atom_Å": 0.13, "it_and_its_neighbours_Å": "N 0.00 0.00 -5.09; Cu 1.26 -0.82 -6.25; Cu -0.08 1.50 -6.25; Cu -0.09 -1.59 -4.04; Cu -1.42 0.72 -4.04; Cu -1.40 -0.81 -6.24"}}], "run_times": ["rev-vdW-DF2 single points on a crystal at several volumes in VASP (1 atoms): 406 s on 16 vCPUs (AMD EPYC).", "RPBE single points on a crystal at several volumes in VASP (1 atoms): 24 s on 16 vCPUs (AMD EPYC).", "BEEF-vdW single points on a crystal at several volumes in VASP (1 atoms): 333 s on 16 vCPUs (AMD EPYC).", "r²SCAN+rVV10 single points on a crystal at several volumes in VASP (1 atoms): 81 s on 16 vCPUs (AMD EPYC).", "a search with the learned potential PET-MAD, 4 runs (54 atoms): 42 to 72 s each on 16 vCPUs (AMD EPYC, Intel Xeon).", "rev-vdW-DF2 relaxation of a slab in VASP, with the learned potential PET-MAD choosing the steps, 8 runs (54 atoms): 520 to 1,935 s each on 16 vCPUs (AMD EPYC).", "rev-vdW-DF2 single point on a slab in VASP, with Bader's charges by critic2, 6 runs (54 atoms): 702 to 2,826 s each on 16 vCPUs (AMD EPYC).", "RPBE, BEEF-vdW and r²SCAN+rVV10 single points on a slab in VASP, 4 runs (54 atoms): 5,741 to 7,578 s each on 16 vCPUs (AMD EPYC, Intel Xeon).", "rev-vdW-DF2 test for spin in VASP, 4 runs (54 atoms): 934 to 3,809 s each on 16 vCPUs (AMD EPYC).", "rev-vdW-DF2 relaxation of a molecule, and its single points in four functionals, in VASP, 2 runs (2 to 4 atoms): 132 to 197 s each on 16 vCPUs (AMD EPYC, Intel Xeon)."]}